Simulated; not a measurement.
{"formula": "ZnF2", "space_group": "P4_2/mnm", "property": "the optical frequencies, with the atoms that move in each", "method": {"name": "lattice dynamics at Γ, starting from the crystal as relaxed in rev-vdW-DF2", "program": "VASP 6.6.1", "run_in": "rev-vdW-DF2", "as_run": ["VASP calculated the vibrations at Γ from displacements in rev-vdW-DF2, for the relaxed crystal."], "in_general": "The harmonic frequencies at the zone centre of the primitive cell are calculated in the ground state's own method and magnetic order, for a metal or an insulator. They leave out the longitudinal shift, anharmonicity and the rest of the zone, so they can't show that a crystal is stable. Against 15 or more crystals' measurements, r²SCAN's and HSE06's highest frequency was typically 2 or 3% off, more if soft. Our DFT code gives the force constants, or VASP the forces on displaced atoms, from which our own scripts take them. The scripts impose the crystal's symmetry and the acoustic sum rule, and find the modes."}, "notes": ["VASP calculated the vibrations at Γ from displacements in rev-vdW-DF2, for the relaxed crystal."], "structure": {"cell": {"a": 4.747, "c": 3.161}, "sites": [["Zn", "2a", 0, 0, 0], ["F", "4f", 0.3036, 0.3036, 0]], "relaxed_in": "rev-vdW-DF2", "starting_structure": "a measured one from the Crystallography Open Database"}, "values": {"lowest_optical_vibration_at_Γ_in_cm⁻¹": 53, "highest_vibration_at_Γ_without_the_longitudinal_shift_in_cm⁻¹": 497}, "notes_on_the_results": {"notes": ["Optical vibrations at Γ in cm⁻¹, each with the element that has the largest share of its kinetic energy: 53 (100% F), 114 (84% Zn), 157 (×2, 73% F), 234 (×2, 100% F), 236 (×2, 99% Zn), 238 (100% F), 284 (63% F), 325 (100% F), 346 (84% F), 369 (×2, 88% F), 497 (100% F). In a polar crystal these are the transverse frequencies.", "Each element's frequency in cm⁻¹, if one of its atoms moved in every primitive cell, all in step, with the other atoms held, as a root mean square over sites and directions: Zn 189 and F 282. That leaves out the forces between an atom and its own copies, the nearest 3.2 Å away, so an atom that moved alone could be far faster. The root mean square of all the frequencies at Γ, with the three acoustic ones as zero, is 255 cm⁻¹."]}, "run_times": {"this_calculation": ["VASP, rev-vdW-DF2 forces in one displaced cell for Γ phonons, 5 runs (6 atoms, 175 k-points): 35 to 57 s each on 16 vCPUs, summing to 3.6 min."]}}